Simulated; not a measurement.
{"formula": "Sr2P", "space_group": "P-3m1", "property": "relaxed structure and formation energy", "method": {"name": "r²SCAN+rVV10", "program": "dft", "known_error": "On layered crystals in our tests, it missed measured formation enthalpies by 0.08 eV per atom and volumes by 1.9% on average. Its competing phases and elements may have used any of our builds. Put on one zero, their energies agreed within 0.13 meV per atom in nine of ten, but about one magnetic run in fifty ended in another state."}, "notes": ["A learned potential took the relaxation's first steps, and DFT finished it. No distortion of lower symmetry was looked for, except any that an order of spins or orbitals brings, so the crystal may be unstable against one.", "The states at the Fermi level are averaged over about 0.1 eV.", "The formation energy is relative to fcc Sr (ferromagnetic in r²SCAN+rVV10, unlike the real metal; the moments lower that metal by about 8 meV per Sr atom) and black P (measured enthalpies usually start from red P or else from white P, which lies higher)."], "caution": "Some of these results are doubtful; see the notes after them.", "structure": {"cell": {"a": 4.453, "c": 7.366}, "sites": [["Sr", "2d", "1/3", "2/3", 0.2112], ["P", "1a", 0, 0, 0]], "relaxed_in": "r²SCAN+rVV10", "before_relaxation": {"source": "a calculated one from the Alexandria database", "space_group": "P-3m1", "cell": {"a": 4.455, "c": 7.479}, "sites": [["Sr", "2d", "1/3", "2/3", 0.2098], ["P", "1a", 0, 0, 0]]}}, "values": {"formation_energy_eV_per_atom": -1.011, "cohesive_energy_eV_per_atom": 3.49, "band_gap_eV": 0.0, "states_at_fermi_level_per_eV_per_atom": 0.31, "unenhanced_sommerfeld_coefficient_mJ_per_K2_per_mol_of_atoms": 0.74, "density_g_per_cm3": 2.71, "volume_Å3_per_atom": 42.17, "magnetic_order": "antiferromagnetic", "kind_of_order_is_decided_in_this_method": false, "net_moment_μB_per_formula_unit": 0.0, "dimensions_of_bonding": 2, "is_polar": false, "nearest_neighbours_Å": {"Sr–P": 3.01}, "neighbours": {"Sr": "3 P at 3.01 Å [SrP₃, with angles of 96°]", "P": "6 Sr at 3.01 Å [PSr₆ octahedron, angles 84 to 96°]"}, "energy_above_hull_meV_per_atom": null}, "notes_on_the_results": {"notes": ["The energy above the hull has no value, since the competing phases weren't searched for spins that no one atom holds, which could lower them too. Nor were the elements, so the formation energy may be too low. The crystal's state without spin lies at least 79 meV per atom above the hull, by our list of measured and predicted phases in the same method, and perhaps much more.", "Through its 3 P, Sr shares edges with 3 Sr, and corners with 9 Sr (Sr–P–Sr 96 to 180°).", "The strongest bonds, judged by their lengths, form layers, and the shortest contact between those is Sr–Sr at 4.97 Å.", "The magnetic order is undecided, since the lowest states are too close to rank with confidence. The spin density's absolute value adds up to 0.55 μB per formula unit, and the moments within atomic spheres, without their signs, to 0.03. Before it's relaxed, this state lies 8.0 meV per atom below the one without spin. Another pattern of the spins is too close in energy to rank, so the pattern is in doubt, and with it the bands near the Fermi level. DFT often gives a metal weak moments that the real one lacks, so this one's may not be real.", "In its magnetic order, a distortion strains the crystal by up to 1.4% and shifts atoms by up to 0.04 Å, which is averaged out in the structure that is given."]}, "run_times": {"relaxation_and_ground_state": ["The learned potential PET-MAD, first guess at the structure, which DFT may not use (3 atoms): 17 s on 4 vCPUs (Intel Xeon).", "r²SCAN+rVV10 single point, 3 runs (3 atoms): from 6 s (288 k-points, light settings) to 14 s (288 k-points, spin-polarised, light settings) on 4 vCPUs (Intel Xeon), summing to 27 s.", "r²SCAN+rVV10 relaxation, 3 runs (3 atoms): from 15 s to 26 s (both of those: 375 k-points, spin-polarised, 8 steps) on 16 vCPUs (Intel Xeon), summing to 65 s.", "r²SCAN+rVV10 single point, 15 runs: from 5 s (3 atoms, 144 k-points, light settings) to 1.7 min (6 atoms, 1,152 k-points, spin-polarised) on 4 vCPUs (Intel Xeon), summing to 4.7 min.", "r²SCAN+rVV10 relaxation (6 atoms, 168 k-points, spin-polarised, 5 steps): 1.9 min on 4 vCPUs (Intel Xeon).", "r²SCAN+rVV10 relaxation (6 atoms, 1,152 k-points, spin-polarised, 4 steps): 59 s on 16 vCPUs (Intel Xeon).", "r²SCAN+rVV10 single point with band energies (6 atoms, 1,152 k-points, bands at 270 k-points, spin-polarised): 2.0 min on 16 vCPUs (Intel Xeon).", "Together these used 94 vCPU-minutes."]}}